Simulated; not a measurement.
{"formula": "TaGe2", "space_group": "P6_222", "property": "phonon spectrum", "method": {"name": "harmonic phonons by finite displacements in r²SCAN", "program": "The DFT code for the forces and phonopy 4.13 for the dynamical matrices, with our own scripts for the force constants, their interpolation and the sums", "known_error": "In our tests on crystals that r²SCAN makes metals without moments, the entropy at 298 K was typically 2% from the measured one and at worst 13% too low (13 crystals), the highest optical frequency at Γ, without any longitudinal shift, typically 4% and at worst 14% (14), and the zone's boundary wasn't tested. Those tests had phonopy's usual interpolation, and not this one, which hasn't been tested against measurement. It's least sure for the softest sound waves, which it can make too stiff or too soft, and so for the displacements, above all in layers, chains or molecules."}, "notes": ["The force constants are from frozen waves at 4 distinct wavevectors, on a superlattice that is at least 9 Å across.", "The electrons are smeared by 0.15 eV, which weakens any anomaly that comes from the Fermi surface.", "On a superlattice under 10 Å across the displacements may be off by 5% or more, since it has few of the long waves on which they rest.", "The sums over the modes are given whether or not the crystal survives to each temperature, and leave out anharmonicity, thermal expansion and the electrons' part.", "The k-points can move a metal's low modes far: in our tests a denser mesh raised one by half in one metal, and made a large imaginary one real in another.", "An instability that the Fermi surface causes between the calculated wavevectors could be missed, as could a weak one to a uniform strain.", "The Debye temperature is that of a Debye spectrum with the same mean frequency, and can lie far from the usual one, which rests on the sound waves.", "The values leave out spin–orbit coupling."], "structure": {"cell": {"a": 4.97, "c": 6.743}, "sites": [["Ta", "3c", 0.5, 0, 0], ["Ge", "6i", 0.1636, 0.3272, 0]], "relaxed_in": "r²SCAN", "starting_structure": "a measured one from the Crystallography Open Database"}, "values": {"has_imaginary_modes": false, "highest_frequency_cm-1": 262, "optical_frequencies_at_gamma_cm-1": [85, 119, 119, 120, 120, 132, 135, 135, 140, 163, 165, 165, 165, 179, 179, 214, 218, 218, 220, 220, 234, 243, 250, 250], "frequencies_at_zone_boundary_cm-1": {"A": [63, 66, 66, 86, 111, 114, 126, 126, 134, 134, 148, 153, 156, 156, 171, 171, 176, 176, 197, 197, 221, 221, 226, 230, 239, 239, 262], "M": [86, 98, 102, 105, 117, 120, 123, 124, 132, 143, 150, 150, 153, 160, 167, 171, 172, 178, 179, 209, 211, 220, 233, 237, 241, 245, 251], "L": [105, 108, 109, 110, 114, 119, 124, 125, 126, 130, 134, 140, 150, 156, 163, 173, 174, 190, 199, 213, 215, 226, 229, 231, 241, 243, 254]}, "dispersion_cm-1": {"(ζ, 0, 0)": {"ζ = 0": [0, 0, 0, 85, 119, 119, 120, 120, 132, 135, 135, 140, 163, 165, 165, 165, 179, 179, 214, 218, 218, 220, 220, 234, 243, 250, 250], "ζ = 1/4*": [58, 65, 93, 102, 115, 122, 125, 129, 134, 134, 137, 144, 156, 157, 162, 167, 174, 182, 201, 208, 211, 223, 230, 236, 243, 247, 249], "ζ = 1/2": [86, 98, 102, 105, 117, 120, 123, 124, 132, 143, 150, 150, 153, 160, 167, 171, 172, 178, 179, 209, 211, 220, 233, 237, 241, 245, 251]}, "(ζ, ζ, 0)": {"ζ = 0": [0, 0, 0, 85, 119, 119, 120, 120, 132, 135, 135, 140, 163, 165, 165, 165, 179, 179, 214, 218, 218, 220, 220, 234, 243, 250, 250], "ζ = 1/3*": [92, 104, 106, 106, 116, 116, 123, 123, 130, 146, 150, 151, 151, 160, 160, 173, 173, 178, 194, 194, 216, 216, 241, 242, 242, 244, 244], "ζ = 1/2": [86, 98, 102, 105, 117, 120, 123, 124, 132, 143, 150, 150, 153, 160, 167, 171, 172, 178, 179, 209, 211, 220, 233, 237, 241, 245, 251]}, "(0, 0, ζ)": {"ζ = 0": [0, 0, 0, 85, 119, 119, 120, 120, 132, 135, 135, 140, 163, 165, 165, 165, 179, 179, 214, 218, 218, 220, 220, 234, 243, 250, 250], "ζ = 1/4*": [38, 39, 72, 80, 102, 111, 119, 131, 133, 136, 148, 154, 156, 161, 162, 166, 171, 186, 205, 208, 217, 225, 227, 230, 239, 242, 259], "ζ = 1/2": [63, 66, 66, 86, 111, 114, 126, 126, 134, 134, 148, 153, 156, 156, 171, 171, 176, 176, 197, 197, 221, 221, 226, 230, 239, 239, 262]}}, "density_of_states": {"bin_width_cm-1": 20, "percent_of_modes": [0, 0, 1, 2, 5, 14, 17, 13, 11, 8, 7, 13, 9, 0]}, "mean_frequency_cm-1": 165, "mean_frequency_by_element_cm-1": {"Ta": 133, "Ge": 181}, "debye_temperature_of_the_mean_frequency_K": 317, "widest_gap_cm-1": 0, "zero_point_energy_meV_per_atom": 30.7, "vibrational_free_energy_meV_per_atom": {"50 K": 30, "100 K": 27, "200 K": 9, "298 K": -19, "600 K": -151, "1000 K": -385}, "vibrational_entropy_J_per_K_mol_atoms": {"50 K": 2.3, "100 K": 10.0, "200 K": 23.5, "298 K": 32.6, "600 K": 49.6, "1000 K": 62.2}, "isochoric_heat_capacity_J_per_K_mol_atoms": {"50 K": 6.3, "100 K": 15.9, "200 K": 22.0, "298 K": 23.6, "600 K": 24.6, "1000 K": 24.8}, "isochoric_specific_heat_at_298_K_J_per_g_K": 0.217, "mean_on_site_force_constant_N_per_m": {"Ta": 206, "Ge": 150}, "rms_displacement_along_one_axis_at_298_K_Å": {"Ta": 0.055, "Ge": 0.066}, "rms_displacement_along_one_axis_at_0_K_Å": {"Ta": 0.028, "Ge": 0.038}, "rms_displacement_by_axis_at_298_K_Å": {"Ta": {"c": 0.054, "perpendicular to c": 0.056}, "Ge": {"c": 0.061, "perpendicular to c": 0.068}}}, "ground_state": {"method": "r²SCAN", "program": "dft", "energy_above_hull_meV_per_atom": 26, "magnetic_order": "none"}, "notes_on_the_results": {"notes": ["For the interpolation, each force constant is shared among its pair's periodic images, with weights that fall as the seventh power of their distance, and the shares are then adjusted to meet Born and Huang's conditions of rotational invariance and zero stress. That leaves the modes at the superlattice's own wavevectors as they were calculated.", "The zone's boundary is listed only where a wave doubles the cell. The softest mode there has 50% of its kinetic energy on Ta and 50% on Ge, and moves the atoms mostly perpendicular to c. Ge moves furthest.", "The spectrum has no gap wider than 6 cm⁻¹.", "The dispersion's lines are in the reciprocal axes of the conventional cell, and run from Γ up to the wave that doubles the primitive cell. A point with * is interpolated, which is least sure for the lowest branches, and can make a real mode imaginary, or an imaginary one real. On a superlattice under 10 Å across, a low mode with * can be off by half or more, as one was in our test of HfVGe."]}, "run_times": {"this_property": ["r²SCAN single point (9 atoms, 800 k-points): 13 s on 4 vCPUs (AMD EPYC).", "r²SCAN single point, 25 runs: from 18 s (9 atoms, 800 k-points) to 49 s (18 atoms, 400 k-points) on 16 vCPUs (AMD EPYC), summing to 16 min.", "phonopy, phonon spectrum and thermal properties from given force constants (9 atoms): 2 s on 4 vCPUs (Intel Xeon).", "phonopy, phonon spectrum and thermal properties from given force constants (9 atoms): 2 s on 1 vCPU (Intel Xeon).", "phonopy, phonon density of states from given force constants (9 atoms): 1 s on 1 vCPU (Intel Xeon).", "phonopy, phonon dispersion from given force constants (9 atoms): 1 s on 1 vCPU (Intel Xeon).", "Together these used 4.2 vCPU-hours."]}}